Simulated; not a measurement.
{"formula": "AcIO4", "space_group": "P2_1/c", "property": "Bader charges", "method": {"name": "r²SCAN, with Bader's analysis of the density", "program": "our DFT code", "known_error": "In our tests on over 100 crystals, our DFT code's and VASP's mean charges of an element differed by 0.01 e in the median, and by about 0.3 e at most, in perchlorates, where our DFT code's match a calculation with all the electrons."}, "notes": ["A Bader charge is not an oxidation state: in a salt it's usually smaller, and in an alloy it also counts how the atoms share the space.", "Our own script averages the atoms' charges, and gives any maximum of the density on a bond between two like atoms of a non-metal or metalloid to those atoms.", "The values leave out spin–orbit coupling.", "The remaining notes are on the crystal's structure and ground state.", "The gap in r²SCAN is typically 20 to 30% too narrow, by our tests."], "values": {"mean_charges_e": {"Ac": 2.36, "I": 2.67, "O": -1.26}, "mean_basin_volumes_Å3": {"Ac": 21.3, "I": 15.0, "O": 14.3}}, "structure": {"cell": {"a": 6.395, "b": 6.886, "c": 10.375, "beta": 124.95}, "sites": [["Ac", "4e", 0.1233, 0.0953, 0.3647], ["I", "4e", 0.4771, 0.5827, 0.6636], ["O", "4e", 0.2226, 0.1582, 0.641], ["O", "4e", 0.2498, 0.0499, 0.8834], ["O", "4e", 0.2562, 0.6624, 0.726], ["O", "4e", 0.421, 0.677, 0.0693]], "relaxed_in": "r²SCAN", "starting_structure": "a calculated one from the Alexandria database"}, "ground_state": {"method": "r²SCAN", "program": "our DFT code", "energy_above_hull_meV_per_atom": 29, "magnetic_order": "none"}, "run_times": {"this_property": ["Our DFT code, r²SCAN single point with Bader charges (24 atoms, 120 k-points): 32 s on 16 vCPUs (Intel Xeon)."]}}